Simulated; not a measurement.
{"formula": "CaMg2WN4", "space_group": "Pmn2_1", "property": "Pockels effect", "method": {"name": "r²SCAN perturbation theory for χ⁽²⁾, the Raman tensors, the Born charges and the vibrations at Γ, in a clamped cell at 0 K and at low optical frequency", "program": "The DFT code, with our own scripts for combining those by Veithen, Gonze and Ghosez's formula", "known_error": "In our tests on ten bulk crystals with gaps over 1.5 eV in r²SCAN, a main entry was typically 16% from the measured one and 0.6 to 1.3 times it, but three or four times off against films of AlN and GaN, and other entries were rougher."}, "notes": ["r is in Voigt's notation, with x, y and z along a, b and c. Symmetry gives the entries that aren't listed, and all change sign in the inverted crystal.", "Each largest value is over all polarisations of the light and directions of the field. The field's sense, which isn't given, is the one that makes r positive, and its parts' signs follow that.", "A field E changes the refractive index n by −n³rE/2.", "A direction in square brackets is a lattice vector's.", "The values leave out spin–orbit coupling.", "The remaining notes are on the crystal's structure and ground state.", "The gap in r²SCAN is typically 20 to 30% too narrow, by our tests."], "values": {"largest_r_pm_per_V": 1.14, "largest_n3r_pm_per_V": 11.5, "largest_n3r_over_the_permittivity_along_the_field_pm_per_V": 1.13, "of_the_largest_r": {"light_polarised": "along a", "field": "along c", "electrons_part_pm_per_V": 0.85, "ions_part_pm_per_V": 0.29, "clamped_permittivity_along_the_field": 10.6, "vibrations_that_give_most": [{"frequency_cm-1": 468, "part_pm_per_V": 0.38, "kinetic_energy": "89% on N"}, {"frequency_cm-1": 441, "part_pm_per_V": -0.22, "kinetic_energy": "76% on N and 21% on Mg"}, {"frequency_cm-1": 740, "part_pm_per_V": -0.19, "kinetic_energy": "93% on N"}]}, "of_the_largest_n3r_over_the_permittivity": {"light_polarised": "at θ = 62° from z and φ = 0° from x", "field": "along [101]", "refractive_index": 2.166, "r_pm_per_V": 1.04, "electrons_part_pm_per_V": 0.88, "ions_part_pm_per_V": 0.16, "clamped_permittivity_along_the_field": 9.4, "vibrations_that_give_most": [{"frequency_cm-1": 468, "part_pm_per_V": 0.18, "kinetic_energy": "89% on N"}, {"frequency_cm-1": 493, "part_pm_per_V": -0.11, "kinetic_energy": "81% on N and 18% on Mg"}]}, "r_pm_per_V": {"r13": -1.14, "r51": -0.9, "r33": 0.63, "r42": -0.54, "r23": -0.51}, "electrons_parts_pm_per_V": {"r13": -0.85, "r51": -0.84, "r33": 0.53, "r42": -0.54, "r23": -0.57}, "ions_parts_pm_per_V": {"r13": -0.29, "r51": -0.07, "r33": 0.1, "r42": 0.01, "r23": 0.06}, "refractive_indices_for_light_polarised": {"along a": 2.163, "along b": 2.123, "along c": 2.178}}, "structure": {"cell": {"a": 7.197, "b": 5.845, "c": 5.335}, "sites": [["Ca", "2a", 0, 0.1694, 0], ["Mg", "4b", 0.2469, 0.3308, 0.4832], ["W", "2a", 0, 0.8134, 0.474], ["N", "2a", 0, 0.1323, 0.5401], ["N", "2a", 0, 0.7845, 0.1272], ["N", "4b", 0.2122, 0.6686, 0.5949]], "relaxed_in": "r²SCAN", "starting_structure": "a calculated one from the Alexandria database"}, "ground_state": {"method": "r²SCAN", "program": "dft", "energy_above_hull_meV_per_atom": 1, "magnetic_order": "none"}, "notes_on_the_results": {"notes": ["The electrons' response keeps r²SCAN's own gap, which is about 3.8 eV on its k-mesh, though a mesh can miss the band edges. The cell is clamped, as above its acoustic resonances, so the part that a piezoelectric strain adds is left out.", "The product n³r is largest for about the same light and field as r."]}, "run_times": {"this_property": ["r²SCAN DFPT Raman tensors and χ⁽²⁾ with their ground state (16 atoms, 3×3×3 k-mesh, 48-point k-mesh for the density and further k-points of its own for the field's response): 54 s on 16 vCPUs (AMD EPYC).", "r²SCAN DFPT Γ-point phonons, permittivity and Born charges with their ground state (16 atoms, 48 k-points, further k-points of its own for the field's response): 24 s on 16 vCPUs (AMD EPYC).", "Together these used 21 vCPU-minutes."]}}